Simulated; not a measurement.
{"formula": "CaRh3ZnSi", "space_group": "P-6m2", "property": "Bader charges", "method": {"name": "r²SCAN, with Bader's analysis of the density", "program": "our DFT code", "known_error": "In our tests on over 100 crystals, our DFT code's and VASP's mean charges of an element differed by 0.01 e in the median, and by about 0.3 e at most, in perchlorates, where our DFT code's match a calculation with all the electrons."}, "notes": ["A Bader charge is not an oxidation state: in a salt it's usually smaller, and in an alloy it also counts how the atoms share the space.", "Our own script averages the atoms' charges, and gives any maximum of the density on a bond between two like atoms of a non-metal or metalloid to those atoms.", "Electrons between the atoms, as in an electride, count as an atom's unless the density has a maximum there."], "structure": {"cell": {"a": 5.644, "c": 3.599}, "sites": [["Ca", "1a", 0, 0, 0], ["Rh", "3k", 0.5048, 0.4952, 0.5], ["Zn", "1c", "1/3", "2/3", 0], ["Si", "1e", "2/3", "1/3", 0]], "relaxed_in": "r²SCAN", "starting_structure": "a calculated one from the Open Quantum Materials Database"}, "values": {"mean_charges_e": {"Ca": 1.45, "Rh": -0.81, "Zn": 0.21, "Si": 0.78}, "mean_basin_volumes_Å3": {"Ca": 13.8, "Rh": 20.4, "Zn": 12.5, "Si": 11.8}}, "ground_state": {"method": "r²SCAN", "program": "our DFT code", "energy_above_hull_meV_per_atom": 51, "magnetic_order": "none"}, "run_times": {"this_property": ["Our DFT code, r²SCAN single point with Bader charges (6 atoms, 1,134 k-points): 35 s on 4 vCPUs (Intel Xeon)."]}}